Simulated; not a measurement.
{"formula": "SrFe(CO3)2", "space_group": "P-1", "property": "band gap", "method": {"name": "HSE06, without phonons or spin–orbit coupling", "program": "dft", "known_error": "In our tests on 44 magnetic insulators of 3d metals, HSE06 missed the measured gap, mostly an edge of absorption, by 0.7 eV on average, and was usually too wide."}, "notes": ["Those differ slightly, which adds to the error of any difference between the runs, and can by itself fail a check.", "Whether the gap is direct is judged in the zone of the magnetic cell, which is twice as large as the crystal's primitive cell and folds its bands.", "Excitations within a partly filled d shell can absorb light far below this gap.", "The remaining notes are on the crystal's structure and ground state.", "r²SCAN+U can choose the wrong magnetic order, or give one to a crystal that really has none.", "With a U, an order of the d orbitals can distort a crystal far more than it really does."], "values": {"band_gap_eV": 3.95, "gap_type": "direct", "least_direct_gap_eV": 3.95, "sizes_of_the_largest_moments_within_atomic_spheres_μB": {"Fe": 3.48}}, "structure": {"cell": {"a": 4.912, "b": 4.916, "c": 6.205, "alpha": 90.56, "beta": 112.41, "gamma": 118.42}, "sites": [["Sr", "1a", 0, 0, 0], ["Fe", "1g", 0, 0.5, 0.5], ["C", "2i", 0.4773, 0.2409, 0.722], ["O", "2i", 0.2405, 0.2906, 0.7203], ["O", "2i", 0.2428, 0.5274, 0.2702], ["O", "2i", 0.438, 0.9651, 0.7305]], "relaxed_in": "r²SCAN+U (U = 2.5 eV on Fe)", "starting_structure": "a calculated one from the Open Quantum Materials Database"}, "ground_state": {"method": "r²SCAN+U", "program": "dft", "energy_above_hull_meV_per_atom": 22, "band_gap_eV": 3.32, "magnetic_order": "antiferromagnetic"}, "notes_on_the_results": {"notes": ["The remaining notes are on the crystal's structure and ground state.", "The crystal's relaxation began in space group R-3m with 10 atoms in the primitive cell, and didn't keep that symmetry."]}, "run_times": {"this_property": ["HSE06 single point with band energies (20 atoms, 24 k-points, bands at 6 k-points, spin-polarised): 1.7 min on 16 vCPUs (Intel Xeon).", "PBEsol+U single point (20 atoms, 18 k-points, spin-polarised): 38 s on 4 vCPUs (Intel Xeon).", "PBEsol+U single point (20 atoms, 18 k-points, spin-polarised): 85 s on 16 vCPUs (Intel Xeon).", "PBEsol+U search for the lowest filling of the orbitals (20 atoms, 18 k-points, spin-polarised, light settings): 13 s on 4 vCPUs (Intel Xeon).", "HSE06 single point with band energies (20 atoms, 24 k-points, bands at 6 k-points, spin-polarised): 8.3 min on 16 vCPUs (Intel Xeon).", "Together these used 3.1 vCPU-hours."]}}